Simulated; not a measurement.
{"molecule": "AgCl(CO)", "what": "How carbonylchlorosilver ionises, takes up an electron and breaks into ions, in the gas", "formula": "CAgClO", "ligands": {"CO": "carbonyl"}, "about": "Each species is calculated as one molecule in vacuum, in its lowest form found. Molecules are chosen to fill series, and some have never been made.", "series": ["The ions of MCl(CO), in the gas", "The ions of AgClL (L neutral), in the gas", "Ions by the loss of Cl from MCl(CO), in the gas", "Ions by the loss of Cl from AgClL (L neutral), in the gas", "Ions by the loss of CO from MCl(CO), in the gas", "Ions by the loss of L from AgClL (L neutral), in the gas"], "method": {"program": "PySCF 2.15.1, with density fitting. Our own code converges most of its orbitals, by direct minimisation, moves the atoms, and does some of its sums in a faster order.", "structures": "Relaxed in ωB97X-D3(BJ) and def2-TZVP (def2-SVP on C and H past 12 atoms), with core potentials beyond Kr, and with diffuse s and p functions for an anion. Differences of its forces gave the harmonic vibrations. Hirshfeld's charges and spins rest on spherical, spin-restricted Hartree–Fock atoms in their ground configurations, with fractional fillings.", "search": "A neutral's shapes, conformers and spins were searched with the learned potential OrbMol-v2, and then with DFT. Each ion was relaxed in its likely spins, first in def2-SVP, from the neutral's structure, from forms that the potential proposed and, with up to 8 atoms, from stretched and bent ones. It's the lowest form that any start reached, even if its bonds changed. Other isomers weren't searched for, and may lie lower.", "energies": "Differences of single points on those structures, with all electrons and scalar relativity (X2C), in x2c-TZVPPall with diffuse s, p and d functions (on H, x2c-TZVPall with a diffuse s). Each electronic state is the lowest found in ωB97X-D3(BJ), and the other methods start from it. Open shells are unrestricted, and so is a singlet where that was found to lower it. The main method is ωB97M-V, whose VV10 term is added after convergence, and B2GP-PLYP is a double hybrid. Each species has the spin that is lowest in ωB97M-V, unless all three other functionals put another lower. PBE0, and r²SCAN more so, tend to spread a hole or an extra electron too widely, which makes such ions too stable. An anion counts only if it holds its electron, in ωB97M-V and at its own structure, since the energy of one that doesn't depends on the basis.", "CCSD(T)": "On BHandHLYP's determinant of the same state, in x2c-QZVPPall with diffuse s to f functions (on H, x2c-TZVPPall with diffuse s and p). The empty orbitals are cut to the natural ones with fillings over about 10⁻⁴, and MP2 adds the rest. The valence is correlated, with the outer core of groups 1 to 12 and the filled d shell of groups 13 and 14. It isn't extrapolated to a complete basis.", "shared_terms": "Every method's value includes the same spin–orbit shift, from two-component X2C with Boettger's screening, in a split-valence basis, with 30% exact and 70% non-collinear Slater exchange, whose spin part is scaled where a transition metal's spin would otherwise change. In tests that scaling itself lowered a state by up to 0.14 eV (2% of an ionisation energy), and which states had it isn't recorded. The shift can also miss much of a degenerate level's lowering, which matters most in small radicals of heavy metals. Adiabatic values and thresholds are for 0 K, with the same unscaled zero-point energies. Vertical ones have none. An affinity is positive where the anion lies below the neutral.", "neutrals_whose_search_was_refined_in_PBE0-D3(BJ)_in_dft": ["AgCl(CO)", "AgCl", "CO"]}, "checks_against_measurements": ["On 24 measured vertical ionisation energies of transition metals' compounds (d⁰ and d¹⁰ halides and oxides, metallocenes and two carbonyls), ωB97M-V is off by a mean of 0.22 eV (2.3%), which passes the limit of 5% that was set beforehand, as do its trends. It had no case like this one, so this counts as unchecked.", "On 23 measured adiabatic ionisation energies of transition metals' compounds (small oxides, carbonyls, Cp compounds and three monofluorides), ωB97M-V is off by a mean of 0.22 eV (2.9%), which passes the limit of 5% that was set beforehand, as do its trends. It had no case like this one, so this counts as unchecked.", "On 36 measured adiabatic electron affinities of transition metals' compounds (mostly oxides and carbonyls, with only two halides), ωB97M-V is off by a mean of 0.20 eV (9.8%), which passes the limit of 12% that was set beforehand, as do its trends. It had no case like this one, so this counts as unchecked.", "On 14 measured vertical detachment energies (two thirds of them of metal halides' closed-shell anions), ωB97M-V is off by a mean of 0.13 eV (2.7%), but that is too few to judge. It gave no value for 1 more. Its mean signed error is -2.0%, and its largest is 0.22 eV. Its differences between related molecules are 17% off, and 5 of the 5 that are clearly not zero have the right sign. The other methods' mean errors are PBE0-D3(BJ) 11.1% on 14, r²SCAN-D4 15.0% on 14, B2GP-PLYP-D3(BJ) 5.4% on 14, CCSD(T) 1.2% on 14.", "On 16 measured thresholds of dissociative ionisation (of halomethanes, three hydrides and three carbonyls), ωB97M-V is off by a mean of 0.25 eV (2.1%), which passes the limit of 3% that was set beforehand, as do its trends. It had no case like this one, so this counts as unchecked.", "Vertical affinities and the other thresholds have no check of their own."], "check_of_the_search": "120 of these molecules, of up to 25 atoms, were drawn at random and calculated again from other starts, with twice the search. Of 63 main-group ones, 59 kept their ionisation energies and adiabatic affinity within 0.05 eV (about 0.5% of an ionisation energy), and in 1 a value changed by over 0.2 eV or only one search found the ion. Of 57 with a transition metal, 54 kept their ionisation energies and adiabatic affinity within 0.05 eV (about 0.5% of an ionisation energy), and in none a value changed by over 0.2 eV or only one search found the ion.", "check_in_a_second_code": "Psi4 1.11 repeated ωB97M-V's single points for 56 small molecules drawn at random, from its own first guess and with no search for the electronic state. Of 99 adiabatic ionisation energies and affinities, 88 agree within 0.02 eV (about 0.2% of an ionisation energy, or 1% of an affinity), and 9 differ by over 0.1 eV. In 8 of those Psi4's total energies are the higher, as they would be if it stopped in a higher state. The median difference is 0.3 meV. ", "ionisation": {"vertical_ionisation_energy": {"eV": {"ωB97M-V": 9.93, "PBE0-D3(BJ)": 9.92, "r²SCAN-D4": 9.99, "B2GP-PLYP-D3(BJ)": 9.92, "CCSD(T)": 9.94}, "agreement": "They agree on its sign, and span 0.07 eV (1% of ωB97M-V's).", "of_which_eV": {"spin–orbit": -0.05}}, "adiabatic_ionisation_energy": {"eV": {"ωB97M-V": 9.77, "PBE0-D3(BJ)": 9.84, "r²SCAN-D4": 9.97, "B2GP-PLYP-D3(BJ)": 9.81, "CCSD(T)": 9.85}, "agreement": "They agree on its sign, and span 0.20 eV (2% of ωB97M-V's).", "of_which_eV": {"zero-point": -0.02, "spin–orbit": -0.05}}, "the_ion's_relaxation_from_the_neutral's_structure_in_ωB97M-V_eV": -0.15, "the_orbital_that_is_emptied_in_ωB97M-V": {"percent_on": {"Cl 3p": 92, "Ag 4d": 6}, "rms_radius_Å": 1.4, "without_that_electron_it_is_a": "doublet"}}, "attachment": {"vertical_electron_affinity": {"eV": {"ωB97M-V": 0.48, "PBE0-D3(BJ)": 0.63, "r²SCAN-D4": 0.66, "B2GP-PLYP-D3(BJ)": 0.42, "CCSD(T)": 0.38}, "agreement": "They agree on its sign, and span 0.28 eV (58% of ωB97M-V's).", "of_which_eV": {"spin–orbit": 0.03}}, "adiabatic_electron_affinity": {"eV": {"ωB97M-V": 0.86, "PBE0-D3(BJ)": 1.01, "r²SCAN-D4": 1.05, "B2GP-PLYP-D3(BJ)": 0.83, "CCSD(T)": 0.82}, "agreement": "They agree on its sign, and span 0.23 eV (27% of ωB97M-V's).", "of_which_eV": {"zero-point": 0.05, "spin–orbit": 0.0}}, "anion's_vertical_detachment_energy": {"eV": {"ωB97M-V": 1.43, "PBE0-D3(BJ)": 1.64, "r²SCAN-D4": 1.66, "B2GP-PLYP-D3(BJ)": 1.42, "CCSD(T)": 1.38}, "agreement": "They agree on its sign, and span 0.28 eV (20% of ωB97M-V's).", "of_which_eV": {"spin–orbit": 0.0}}, "the_ion's_relaxation_from_the_neutral's_structure_in_ωB97M-V_eV": -0.36, "the_extra_electron's_orbital_in_the_relaxed_anion_in_ωB97M-V": {"percent_on": {"C 2p": 55, "O 2p": 22, "Ag 5s": 12, "beyond the free atoms' filled and partly filled shells": 6}, "rms_radius_Å": 1.9, "without_that_electron_it_is_a": "singlet"}}, "breaking": {"a_threshold_is": "The least energy that an electron has to bring, for two parts at rest in their lowest forms. An ion can appear later than that, since no barrier or rate of breaking is calculated, and attachment happens only at the molecule's resonances, which aren't calculated either. A negative threshold means that the step gives out energy. To break a bond into neutrals or an ion pair, an electron usually has to excite the molecule first, which can take several eV more than the energy given. Only the breaks that are listed were calculated, and another, such as one within a ligand or the loss of H2 or HX, may need less.", "breaks": [{"parts": [{"species": "Ag(CO)", "name": "carbonylsilver", "spins": {"Ag(CO)": "doublet", "Ag(CO)⁺": "singlet", "Ag(CO)⁻": "singlet"}, "in_ωB97M-V_eV": {"adiabatic ionisation energy": 6.31, "adiabatic electron affinity, to Ag(CO)⁻ (as loosely held pieces)": 1.11}, "notes": ["Ag(CO)⁻ has 1 stretched or broken Ag–C bond (3.68 Å). Without the long bond, its pieces are Ag (Hirshfeld charge -0.89) and CO (Hirshfeld charge -0.11).", "In the search's def2-SVP, the lowest form with the neutral's bonds is a triplet 0.8 eV higher, which may not be a minimum."]}, {"species": "Cl", "name": "chlorine atom", "spins": {"Cl": "doublet", "Cl⁺": "triplet", "Cl⁻": "singlet"}, "in_ωB97M-V_eV": {"adiabatic ionisation energy": 12.99, "adiabatic electron affinity": 3.59}}], "thresholds": [{"bond dissociation energy at 0 K": "AgCl(CO) → Ag(CO) + Cl", "eV": {"ωB97M-V": 4.27, "PBE0-D3(BJ)": 4.18, "r²SCAN-D4": 4.39, "B2GP-PLYP-D3(BJ)": 4.19, "CCSD(T)": 4.23}, "agreement": "They agree on its sign, and span 0.21 eV (5% of ωB97M-V's).", "of_which_eV": {"zero-point": -0.08, "spin–orbit": -0.03}}, {"dissociative ionisation": "e⁻ + AgCl(CO) → Ag(CO)⁺ + Cl + 2 e⁻", "eV": {"ωB97M-V": 10.58, "PBE0-D3(BJ)": 10.77, "r²SCAN-D4": 11.1, "B2GP-PLYP-D3(BJ)": 10.7, "CCSD(T)": 10.72}, "agreement": "They agree on its sign, and span 0.52 eV (5% of ωB97M-V's).", "of_which_eV": {"zero-point": -0.04, "spin–orbit": -0.03}, "dissociation_energy_of_AgCl(CO)⁺_into_these_in_ωB97M-V_eV": 0.81}, {"dissociative ionisation": "e⁻ + AgCl(CO) → Ag(CO) + Cl⁺ + 2 e⁻", "eV": {"ωB97M-V": 17.26, "PBE0-D3(BJ)": 17.15, "r²SCAN-D4": 17.42, "B2GP-PLYP-D3(BJ)": 17.08, "CCSD(T)": 17.13}, "agreement": "They agree on its sign, and span 0.34 eV (2% of ωB97M-V's).", "of_which_eV": {"zero-point": -0.08, "spin–orbit": 0.0}, "dissociation_energy_of_AgCl(CO)⁺_into_these_in_ωB97M-V_eV": 7.49}, {"dissociative attachment": "e⁻ + AgCl(CO) → Ag(CO)⁻ (as loosely held pieces) + Cl", "eV": {"ωB97M-V": 3.16, "PBE0-D3(BJ)": 3.07, "r²SCAN-D4": 3.24, "B2GP-PLYP-D3(BJ)": 3.05, "CCSD(T)": 2.9}, "agreement": "They agree on its sign, and span 0.34 eV (11% of ωB97M-V's).", "of_which_eV": {"zero-point": -0.09, "spin–orbit": -0.03}, "dissociation_energy_of_AgCl(CO)⁻_into_these_in_ωB97M-V_eV": 4.03}, {"dissociative attachment": "e⁻ + AgCl(CO) → Ag(CO) + Cl⁻", "eV": {"ωB97M-V": 0.69, "PBE0-D3(BJ)": 0.66, "r²SCAN-D4": 0.82, "B2GP-PLYP-D3(BJ)": 0.69, "CCSD(T)": 0.7}, "agreement": "They agree on its sign, and span 0.16 eV (23% of ωB97M-V's).", "of_which_eV": {"zero-point": -0.08, "spin–orbit": 0.01}, "dissociation_energy_of_AgCl(CO)⁻_into_these_in_ωB97M-V_eV": 1.55}, {"ion pair": "e⁻ + AgCl(CO) → Ag(CO)⁺ + Cl⁻ + e⁻", "eV": {"ωB97M-V": 7.0, "PBE0-D3(BJ)": 7.26, "r²SCAN-D4": 7.53, "B2GP-PLYP-D3(BJ)": 7.19, "CCSD(T)": 7.2}, "agreement": "They agree on its sign, and span 0.53 eV (8% of ωB97M-V's).", "of_which_eV": {"zero-point": -0.04, "spin–orbit": 0.01}}]}, {"parts": [{"species": "AgCl", "name": "silver monochloride", "spins": {"AgCl": "singlet", "AgCl⁺": "doublet", "AgCl⁻": "doublet"}, "in_ωB97M-V_eV": {"adiabatic ionisation energy": 9.85, "adiabatic electron affinity": 1.42}}, {"species": "CO", "name": "carbon monoxide", "spins": {"CO": "singlet", "CO⁺": "doublet"}, "in_ωB97M-V_eV": {"adiabatic ionisation energy": 14.21}, "notes": ["No form of CO⁻ was found that holds its electron and lies less than 1 eV above CO, in ωB97X-D3(BJ) and without zero-point energy."]}], "thresholds": [{"bond dissociation energy at 0 K": "AgCl(CO) → AgCl + CO", "eV": {"ωB97M-V": 0.97, "PBE0-D3(BJ)": 1.18, "r²SCAN-D4": 1.4, "B2GP-PLYP-D3(BJ)": 1.17, "CCSD(T)": 1.12}, "agreement": "They agree on its sign, and span 0.43 eV (44% of ωB97M-V's).", "of_which_eV": {"zero-point": -0.07, "spin–orbit": 0.01}}, {"dissociative ionisation": "e⁻ + AgCl(CO) → AgCl⁺ + CO + 2 e⁻", "eV": {"ωB97M-V": 10.82, "PBE0-D3(BJ)": 11.07, "r²SCAN-D4": 11.36, "B2GP-PLYP-D3(BJ)": 11.03, "CCSD(T)": 11.03}, "agreement": "They agree on its sign, and span 0.54 eV (5% of ωB97M-V's).", "of_which_eV": {"zero-point": -0.08, "spin–orbit": -0.04}, "dissociation_energy_of_AgCl(CO)⁺_into_these_in_ωB97M-V_eV": 1.05}, {"dissociative ionisation": "e⁻ + AgCl(CO) → AgCl + CO⁺ + 2 e⁻", "eV": {"ωB97M-V": 15.19, "PBE0-D3(BJ)": 15.16, "r²SCAN-D4": 15.23, "B2GP-PLYP-D3(BJ)": 15.2, "CCSD(T)": 15.12}, "agreement": "They agree on its sign, and span 0.11 eV (1% of ωB97M-V's).", "of_which_eV": {"zero-point": -0.07, "spin–orbit": 0.01}, "dissociation_energy_of_AgCl(CO)⁺_into_these_in_ωB97M-V_eV": 5.42}, {"dissociative attachment": "e⁻ + AgCl(CO) → AgCl⁻ + CO", "eV": {"ωB97M-V": -0.44, "PBE0-D3(BJ)": -0.37, "r²SCAN-D4": -0.27, "B2GP-PLYP-D3(BJ)": -0.35, "CCSD(T)": -0.43}, "agreement": "They agree on its sign, and span 0.17 eV (39% of ωB97M-V's).", "of_which_eV": {"zero-point": -0.08, "spin–orbit": 0.01}, "dissociation_energy_of_AgCl(CO)⁻_into_these_in_ωB97M-V_eV": 0.42}, {"ion pair": "e⁻ + AgCl(CO) → AgCl⁻ + CO⁺ + e⁻", "eV": {"ωB97M-V": 13.77, "PBE0-D3(BJ)": 13.61, "r²SCAN-D4": 13.57, "B2GP-PLYP-D3(BJ)": 13.67, "CCSD(T)": 13.57}, "agreement": "They agree on its sign, and span 0.20 eV (1% of ωB97M-V's).", "of_which_eV": {"zero-point": -0.07, "spin–orbit": 0.01}}]}], "notes": ["In ωB97M-V the lowest dissociative ionisation here is e⁻ + AgCl(CO) → Ag(CO)⁺ + Cl + 2 e⁻, at 10.58 eV. It's the lowest in the other methods too.", "In ωB97M-V the lowest dissociative attachment here is e⁻ + AgCl(CO) → AgCl⁻ + CO, at -0.44 eV. It's the lowest in the other methods too."]}, "structures": [{"species": "AgCl(CO)", "spin": "singlet", "in_ωB97X-D3(BJ)": {"parts": [{"part": "Ag", "count": 1, "Hirshfeld_charge_e": 0.34}, {"part": "Cl", "count": 1, "distances_Å": {"Ag–Cl": 2.266}, "Hirshfeld_charge_e": -0.43}, {"part": "CO", "count": 1, "distances_Å": {"Ag–C": 2.018}, "Hirshfeld_charge_e": 0.09}], "angles_degrees": {"C–Ag–Cl": [180]}, "zero_point_energy_eV": 0.23, "harmonic_wavenumbers_cm⁻¹": "68 69 298 305 306 391 2280", "atoms_Å": "Ag 0.000 0.000 0.000; Cl -1.791 0.668 1.216; C 1.599 -0.589 -1.082; O 2.489 -0.913 -1.682"}}, {"species": "AgCl(CO)⁺", "spin": "doublet", "⟨S²⟩_in_ωB97M-V": 0.75, "starts_relaxed": {"by the learned potential": 18, "by DFT": 5}, "in_ωB97X-D3(BJ)": {"parts": [{"part": "Ag", "count": 1, "Hirshfeld_charge_e": 0.54, "Hirshfeld_spin": 0.05}, {"part": "Cl", "count": 1, "distances_Å": {"Ag–Cl": 2.412}, "Hirshfeld_charge_e": 0.25, "Hirshfeld_spin": 0.94}, {"part": "CO", "count": 1, "distances_Å": {"Ag–C": 2.133}, "Hirshfeld_charge_e": 0.21, "Hirshfeld_spin": 0.0}], "angles_degrees": {"C–Ag–Cl": [180]}, "zero_point_energy_eV": 0.212, "harmonic_wavenumbers_cm⁻¹": "37 49 201 251 260 278 2349", "atoms_Å": "Ag 0.000 0.000 0.000; Cl -0.440 -0.527 -2.312; C 0.392 0.471 2.043; O 0.598 0.719 3.110"}}, {"species": "AgCl(CO)⁻", "spin": "doublet", "⟨S²⟩_in_ωB97M-V": 0.75, "starts_relaxed": {"by the learned potential": 14, "by DFT": 6}, "in_ωB97X-D3(BJ)": {"parts": [{"part": "Ag", "count": 1, "Hirshfeld_charge_e": 0.09, "Hirshfeld_spin": 0.23}, {"part": "Cl", "count": 1, "distances_Å": {"Ag–Cl": 2.378}, "Hirshfeld_charge_e": -0.57, "Hirshfeld_spin": 0.03}, {"part": "CO", "count": 1, "distances_Å": {"Ag–C": 2.106}, "Hirshfeld_charge_e": -0.51, "Hirshfeld_spin": 0.74}], "angles_degrees": {"C–Ag–Cl": [172]}, "zero_point_energy_eV": 0.176, "harmonic_wavenumbers_cm⁻¹": "63 73 238 266 368 1826", "atoms_Å": "Ag 0.000 0.000 0.000; Cl -1.681 0.831 1.461; C 1.263 -0.758 -1.506; O 2.421 -1.010 -1.574"}}], "run_times": ["ωB97X-D3(BJ) relaxations of a neutral species, with its vibrations, and its single points in four functionals and with spin–orbit coupling, and its ions at that structure, its Hartree–Fock orbitals and its dipole in small fields, in PySCF, 5 runs (1 to 4 atoms): 20 to 250 s each on 4 vCPUs (AMD EPYC).", "CCSD(T) in a quadruple-zeta basis, in PySCF, 6 runs (4 atoms): 103 to 603 s each on 16 vCPUs (AMD EPYC, Intel Xeon).", "search over the ions' shapes, conformers and spins, with the learned potential OrbMol-v2, 2 runs (3 to 4 atoms): 15 to 22 s each on 4 vCPUs (AMD EPYC).", "ωB97X-D3(BJ) relaxations of a cation, with its vibrations, and its single points in four functionals and with spin–orbit coupling, in PySCF, 5 runs (1 to 4 atoms): 14 to 316 s each on 4 vCPUs (AMD EPYC).", "ωB97X-D3(BJ) relaxations of an anion, with its vibrations, and its single points in four functionals and with spin–orbit coupling, in PySCF, 4 runs (1 to 4 atoms): 13 to 487 s each on 4 vCPUs (AMD EPYC).", "search over shapes, conformers and spins, with the learned potential OrbMol-v2 (3 atoms): 12 s on 4 vCPUs (AMD EPYC).", "CCSD(T) in a quadruple-zeta basis, in PySCF, 9 runs (2 to 3 atoms): 44 to 269 s each on 8 vCPUs (AMD EPYC, Intel Xeon).", "CCSD(T) in a quadruple-zeta basis, in PySCF, 5 runs (1 to 2 atoms): 6 to 11 s each on 4 vCPUs (AMD EPYC).", "ωB97X-D3(BJ) relaxations of an anion, in PySCF (2 atoms): 14 s on 4 vCPUs (AMD EPYC)."]}